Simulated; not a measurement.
{"formula": "Zr3Al", "space_group": "Pm-3m", "property": "relaxed structure and ground state", "method": {"name": "MS2", "program": "VASP 6.6.1", "in_general": "The crystal is relaxed with density functional theory in VASP, a plane-wave PAW code, using MS2, a meta-GGA functional, with spin. DFT starts from a learned potential's guess (PET-MAD or PET-OMat) where that lies near the starting structure, and from the starting structure too where the guess goes far. A few collinear magnetic orders are tried wherever a moment survives, and the relaxation keeps the starting symmetry unless such an order lowers it. All this is at 0 K, for perfectly ordered crystals, without zero-point energy, spin–orbit coupling, a Hubbard U or long-range dispersion forces. VASP gives the energies, forces and stresses, and our own optimiser moves the atoms and the cell, with the stress corrected for the finite cutoff. In our tests, runs on one structure settled in states up to 0.17 eV per atom apart, and volumes were up to 8% too small."}, "values": {"volume_Å3_per_atom": 20.74, "density_g_per_cm3": 6.02, "formation_energy_eV_per_atom": -0.306, "band_gap_eV": 0.0, "magnetic_order": "none"}, "structure": {"cell": {"a": 4.362}, "sites": [["Zr", "3c", 0, 0.5, 0.5], ["Al", "1a", 0, 0, 0]], "relaxed_in": "MS2", "starting_structure": "a calculated one from the Materials Project", "before_relaxation": {"space_group": "Pm-3m", "cell": {"a": 4.377}, "sites": [["Zr", "3c", 0, 0.5, 0.5], ["Al", "1a", 0, 0, 0]]}}, "notes_on_the_results": {"notes": ["Relaxed Zr₃Al: space group Pm-3m, 4 atoms in the primitive cell, 20.74 Å³ per atom, 6.02 g/cm³", "Neighbours: Zr has 8 Zr at 3.08 Å and 4 Al at 3.08 Å [cuboctahedron]. Al has 12 Zr at 3.08 Å [cuboctahedron].", "Formation energy: −0.306 eV per atom, from hcp Zr (space group P6_3/mmc) and fcc Al (space group Fm-3m).", "Magnetism: no moments. No lower state came from starting with parallel or opposed spins.", "Band gap (MS2): none, so it is a metal. The density of states at the Fermi level, averaged over about 0.1 eV, is 0.68 per eV per atom."]}, "run_times": {"this_calculation": ["VASP, MS2 single point, 8 runs (light settings): from 31 s (4 atoms, 250 k-points) to 4.1 min (8 atoms, 216 k-points, spin-polarised) on 4 vCPUs, summing to 13 min.", "The learned potential PET-OMat, finite-difference Hessian to precondition DFT's relaxation, 2 runs (4 atoms): 7 to 13 s each on 4 vCPUs.", "VASP, MS2 relaxation, 2 runs (4 atoms, 3 steps): 1.9 min (256 k-points) and 3.5 min (1,372 k-points) on 4 vCPUs (AMD EPYC).", "VASP, MS2 single point with band energies (4 atoms, 9×9×9 k-mesh, bands at 68 k-points): 1.8 min on 4 vCPUs (Intel Xeon).", "Together these used 84 vCPU-minutes."]}}